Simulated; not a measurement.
{"material": "amorphous Ge₃₈As₂₁Se₄₁", "nominal_atomic_percent": {"As": 21.0, "Ge": 38.0, "Se": 41.0}, "how_its_cells_were_made": "A learned potential (a NEP) cooled 6 melts of about 100 atoms (starting temperature 1200 K) at 0.7 K/ps, under 0.3 GPa, and another, PET-MAD, annealed them. VASP, in r²SCAN+rVV10 without spin, then relaxed each glass's atoms and volume at 0 K. The melts were cooled under a load, which was chosen to bring six trial glasses near their measured densities. So fast a quench leaves more disorder than a real glass has, and the composition may really crystallise or unmix.", "cell": "Number 2 of 6. One cell's values scatter about the glass's.", "atoms_in_the_cell": {"As": 22, "Ge": 39, "Se": 42}, "structure": {"method": "A learned potential's quench, last relaxed in r²SCAN+rVV10 by our DFT code.", "cubic_cell_side_angstrom": 14.08, "positions_angstrom": {"As": [[9.75, 4.59, 10.51], [9.04, 11.87, 12.43], [10.07, 12.17, 3.05], [9.06, 1.33, 7.12], [9.83, 7.76, 12.25], [12.18, 6.95, 11.81], [1.27, 7.86, 13.69], [6.95, 1.95, 8.29], [3.3, 4.39, 8.93], [6.56, 13.39, 10.12], [0.89, 4.81, 8.7], [8.71, 6.81, 10.22], [8.97, 12.88, 7.22], [3.88, 3.59, 6.72], [8.2, 1.24, 12.02], [9.99, 1.99, 3.29], [9.04, 13.55, 10.55], [3.39, 4.62, 13.98], [2.61, 2.28, 13.68], [0.07, 7.1, 1.6], [6.6, 13.86, 4.09], [6.65, 12.44, 7.87]], "Ge": [[8.31, 8.86, 2.99], [1.86, 12.7, 12.71], [12.4, 5.55, 5.69], [8.88, 1.58, 1.12], [6.31, 3.92, 6.96], [7.87, 3.09, 10.38], [10.64, 7.53, 6.22], [4.26, 6.6, 8.38], [10.39, 4.7, 3.05], [13.5, 12.22, 1.55], [6.89, 11.22, 11.31], [12.62, 12.01, 11.27], [8.8, 5.79, 4.89], [13.87, 1.27, 11.31], [2.61, 12.1, 7.88], [13.44, 8.95, 12.71], [2.78, 9.77, 0.11], [11.43, 10.35, 4.06], [0.26, 4.61, 11.62], [4.3, 4.0, 2.3], [8.38, 12.28, 4.84], [1.33, 5.01, 1.19], [3.36, 1.2, 6.8], [11.63, 12.34, 13.71], [12.4, 5.97, 0.09], [9.79, 9.95, 11.07], [5.13, 10.01, 7.2], [2.42, 5.08, 5.19], [6.5, 6.41, 11.34], [0.33, 13.07, 5.24], [8.11, 1.57, 4.85], [5.33, 13.77, 6.22], [5.78, 1.32, 0.76], [0.57, 5.96, 6.6], [3.4, 8.15, 6.58], [5.9, 9.05, 0.2], [10.13, 4.86, 8.04], [11.45, 14.07, 3.82], [14.06, 2.48, 8.15]], "Se": [[3.13, 0.15, 8.92], [3.69, 10.51, 9.21], [13.37, 0.44, 2.56], [4.2, 8.87, 1.86], [4.11, 1.48, 2.38], [10.18, 5.37, 0.73], [14.07, 0.16, 13.37], [4.95, 10.53, 12.62], [0.99, 8.27, 6.67], [11.54, 9.82, 6.33], [11.57, 10.56, 9.66], [12.72, 4.56, 3.5], [1.88, 3.71, 3.25], [7.55, 10.03, 4.96], [7.46, 13.73, 0.96], [4.58, 1.14, 12.8], [11.39, 6.94, 8.48], [10.64, 8.36, 2.97], [0.57, 10.64, 11.45], [3.85, 11.83, 5.75], [12.45, 3.1, 10.98], [4.58, 7.6, 10.51], [7.19, 3.27, 0.89], [6.42, 6.79, 13.71], [12.09, 13.67, 6.03], [7.77, 9.68, 9.71], [1.89, 2.54, 11.29], [10.23, 1.75, 13.26], [3.95, 6.74, 4.64], [6.95, 3.68, 4.65], [12.01, 3.42, 6.94], [7.89, 10.11, 1.0], [11.69, 9.85, 14.02], [5.9, 4.09, 11.3], [13.61, 3.79, 0.07], [1.87, 11.96, 1.01], [7.24, 6.81, 3.19], [13.35, 13.72, 9.72], [0.42, 11.63, 7.34], [13.7, 10.7, 3.48], [6.57, 6.15, 7.67], [1.18, 1.57, 5.91]]}}, "density": {"method": "The volume that VASP's r²SCAN+rVV10 gave after the learned potential's quench.", "known_error": "It was about 4% under the measured density in 32 chalcogenide glasses and films.", "g_per_cm3": 4.64}, "thermal_conductivity": {"method": "Calculated by the harmonic theory of Allen and Feldman, in r²SCAN+rVV10 without spin, by our plane-wave PAW DFT code. That relaxed the cell's atoms again at its volume, to 0.003 eV/Å, and found its force constants by perturbation theory, at 300 eV and Γ. They were interpolated to 4×4×4 wavevectors, with the long-ranged forces of the Born charges. A mode's diffusivity sums its couplings to the others by the heat flux, and we gave that sum's delta function a Gaussian's standard deviation of 0.42 meV, which is four spacings of the lower half of the modes. The modes have Bose–Einstein statistics, and the structure is frozen at every temperature. Anharmonicity, the long free paths of sound waves, any electrons' heat and a film's interfaces are left out.", "known_error": "It usually reads low, and it failed its check on changes. For about 35 chalcogenide glasses and films at room temperature, it gave a median of about 0.75 of the measured value, and 0.6 to 1.15 for eight in ten. Most bulk selenides read about 0.7, as did Ge₂Sb₂Te₅, the best-measured film, while one laboratory's films and two Te-rich glasses mostly read high. It followed the changes among bulk Ge–Ga–Se glasses, but among like tellurides it did worse than assuming none. Other temperatures are unchecked, and many such glasses soften or crystallise below 600 K.", "at_300_k_w_per_m_k": 0.187, "along_x_y_and_z_at_300_k_w_per_m_k": [0.188, 0.206, 0.168], "by_temperature_w_per_m_k": {"100 K": 0.167, "150 K": 0.178, "200 K": 0.183, "250 K": 0.186, "300 K": 0.187, "400 K": 0.189, "500 K": 0.19, "600 K": 0.19}}, "dielectric_response": {"method": "Perturbation theory in r²SCAN+rVV10 by our DFT code, on one shifted k-point, with the ions' part from the harmonic modes at Γ. One soft mode can dominate that part in a cell.", "known_error": "These weren't checked against measurements, and defect levels in a quenched cell's gap can inflate them. In 99 chalcogenide cells the electronic constant was a median 6% above that of a method in VASP, and the static one 9%. In this cell, the program warned that the k-points may be too few for this response.", "electronic_dielectric_constant": 11.4, "static_dielectric_constant": 19.1, "mean_born_charges_e": {"As": -0.34, "Ge": 2.09, "Se": -1.76}}, "run_times": ["r²SCAN+rVV10 relaxation, perturbation theory with a field and Allen–Feldman sums in our DFT code (103 atoms): 1,091 s on 16 vCPUs (AMD EPYC)."]}